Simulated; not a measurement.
{"formula": "Cs2CdI4", "space_group": "P2_1/m", "property": "Raman spectrum", "method": {"name": "harmonic modes at Γ, from force constants by displacements in r²SCAN+rVV10, and Born charges and Raman tensors by perturbation theory in r²SCAN, with Placzek's formula for a powder's areas at 532 nm and 300 K, off resonance", "program": "The DFT code, with our own scripts for the modes, their symmetries and their areas", "known_error": "In our tests on 40 insulators, half of 110 measured Raman lines were met within 1.4%, and nine in ten within 7%; the line of largest area was the one that is measured strongest in 8 of 10 crystals (whose spectra we took from memory), and no efficiency was set against a measured one."}, "notes": ["Strongest means of largest area. Widths aren't calculated, and a narrow line may stand taller.", "Only a few kinds of bond are examined in naming a mode's motion, so it may also stretch others.", "The values leave out spin–orbit coupling.", "The remaining notes are on the crystal's structure and ground state.", "The gap of a halide in r²SCAN+rVV10 is typically 25 to 35% too narrow, by our tests.", "With spin–orbit coupling a gap in r²SCAN+rVV10 is usually too narrow, so it needn't be nearer the real one than the gap without."], "caution": "Some of these results are doubtful; see the notes after them.", "structure": {"cell": {"a": 7.784, "b": 8.287, "c": 11.015, "beta": 110.95}, "sites": [["Cs", "2e", 0.1575, 0.25, 0.4655], ["Cs", "2e", 0.712, 0.25, 0.9084], ["Cd", "2e", 0.5895, 0.25, 0.2793], ["I", "2e", 0.2155, 0.25, 0.1386], ["I", "2e", 0.6891, 0.25, 0.5517], ["I", "4f", 0.2401, 0.0142, 0.786]], "relaxed_in": "r²SCAN+rVV10", "starting_structure": "a measured one from the Crystallography Open Database"}, "values": {"lines_allowed_by_symmetry": 21, "strongest_line_cm-1": 122, "strongest_line_percent_of_area": 37, "strongest_line_efficiency_1e-9_per_cm_per_sr": 290, "total_efficiency_1e-9_per_cm_per_sr": 780, "lines": [{"frequency_cm-1": 17, "symmetry": "Bg", "area_percent_of_strongest": null, "kinetic_energy_and_motion": "I 68%, Cs 29%; turns CdI₄ groups"}, {"frequency_cm-1": 20, "symmetry": "Ag", "area_percent_of_strongest": null, "kinetic_energy_and_motion": "I 50%, Cs 35%"}, {"frequency_cm-1": 24, "symmetry": "Bg", "area_percent_of_strongest": null, "kinetic_energy_and_motion": "I 78%, Cd 19%; shifts CdI₄ groups"}, {"frequency_cm-1": 27, "symmetry": "Ag", "area_percent_of_strongest": null, "kinetic_energy_and_motion": "I 62%, Cs 21%, Cd 17%; shifts CdI₄ groups"}, {"frequency_cm-1": 29, "symmetry": "Bg", "area_percent_of_strongest": null, "kinetic_energy_and_motion": "I 59%, Cs 39%"}, {"frequency_cm-1": 35, "symmetry": "Ag", "area_percent_of_strongest": null, "kinetic_energy_and_motion": "I 58%, Cs 28%"}, {"frequency_cm-1": 38, "symmetry": "Bg", "area_percent_of_strongest": null, "kinetic_energy_and_motion": "I 54%, Cs 37%"}, {"frequency_cm-1": 42, "symmetry": "Ag", "area_percent_of_strongest": null, "kinetic_energy_and_motion": "Cs 67%, I 32%"}, {"frequency_cm-1": 43, "symmetry": "Bg", "area_percent_of_strongest": null, "kinetic_energy_and_motion": "Cs 57%, I 41%"}, {"frequency_cm-1": 43, "symmetry": "Ag", "area_percent_of_strongest": null, "kinetic_energy_and_motion": "I 65%, Cs 25%"}, {"frequency_cm-1": 48, "symmetry": "Bg", "area_percent_of_strongest": null, "kinetic_energy_and_motion": "I 82%; bends CdI₄ groups"}, {"frequency_cm-1": 57, "symmetry": "Ag", "area_percent_of_strongest": 12, "kinetic_energy_and_motion": "Cs 62%, I 31%"}, {"frequency_cm-1": 58, "symmetry": "Bg", "area_percent_of_strongest": 24, "kinetic_energy_and_motion": "I 73%, Cs 27%"}, {"frequency_cm-1": 59, "symmetry": "Ag", "area_percent_of_strongest": 2, "kinetic_energy_and_motion": "Cs 67%, I 26%"}, {"frequency_cm-1": 66, "symmetry": "Ag", "area_percent_of_strongest": 38, "kinetic_energy_and_motion": "I 81%; bends CdI₄ groups"}, {"frequency_cm-1": 67, "symmetry": "Ag", "area_percent_of_strongest": 21, "kinetic_energy_and_motion": "I 49%, Cs 45%"}, {"frequency_cm-1": 77, "symmetry": "Ag", "area_percent_of_strongest": 46, "kinetic_energy_and_motion": "I 55%, Cs 39%; bends CdI₄ groups"}, {"frequency_cm-1": 122, "symmetry": "Ag", "area_percent_of_strongest": 100, "kinetic_energy_and_motion": "I 94%; stretches Cd–I"}, {"frequency_cm-1": 146, "symmetry": "Bg", "area_percent_of_strongest": "<1", "kinetic_energy_and_motion": "Cd 55%, I 45%; stretches Cd–I antisymmetrically"}, {"frequency_cm-1": 146, "symmetry": "Ag", "area_percent_of_strongest": 22, "kinetic_energy_and_motion": "I 52%, Cd 48%; stretches Cd–I antisymmetrically"}, {"frequency_cm-1": 158, "symmetry": "Ag", "area_percent_of_strongest": 7, "kinetic_energy_and_motion": "Cd 56%, I 44%; stretches Cd–I antisymmetrically"}], "optical_modes_by_where_symmetry_allows_them": {"Raman": "13Ag + 8Bg", "infrared": "7Au + 11Bu"}, "mean_electronic_permittivity": 3.27}, "ground_state": {"method": "r²SCAN+rVV10", "program": "dft", "energy_above_hull_meV_per_atom": 0, "magnetic_order": "none"}, "notes_on_the_results": {"notes": ["Its lines under 50 cm⁻¹ aren't counted among the strongest, in the shares or in the efficiencies. They lie close to the laser's own line, and their areas go nearly as the inverse square of an unsure frequency. As calculated, and in percent of the strongest line above 50 cm⁻¹, those areas are 16 at 17, 45 at 20, 4 at 24, 10 at 27, 33 at 29, 2 at 35, 19 at 38, 29 at 42, 2 at 43, 15 at 43 and 4 at 48 cm⁻¹.", "In the vibration at 122 cm⁻¹, with the largest move of an atom taken as 0.1 Å, the first-order changes of length include +0.04 to +0.14 Å for Cd–I (2.77 to 2.82 Å long, and changing most at 2.82) and −0.10 to +0.03 Å for Cs–I (3.79 to 4.33 Å long, and changing most at 3.87).", "For the three strongest lines above 50 cm⁻¹, the sites with at least 15% of the kinetic energy are: I2 (44%), I3 (26%) and I1 (23%) in the Ag line at 122 cm⁻¹; I3 (46%) and Cs1 (29%) in the Ag line at 77 cm⁻¹; I3 (42%) and I1 (33%) in the Ag line at 66 cm⁻¹. An element's sites are numbered in the structure's order.", "The lowest frequency is too near zero to tell whether the crystal would distort, since for such a vibration a real one under 20 cm⁻¹ can't be told from an imaginary one.", "In its harmonic spectrum, by frozen waves, a mode at Γ or on the zone's boundary is too soft, beside the calculation's noise, to be sure of its frequency or that it's real."]}, "run_times": {"this_property": ["r²SCAN+rVV10 finite-difference Γ-point phonons with their ground state (14 atoms, 18 k-points): 2.4 min on 16 vCPUs (AMD EPYC).", "r²SCAN DFPT permittivity and Born charges with their ground state (14 atoms, 18 k-points, 48-point k-mesh for the density and further k-points of its own for the field's response): 68 s on 16 vCPUs (AMD EPYC).", "r²SCAN DFPT Raman tensors and χ⁽²⁾ with their ground state (14 atoms, 2×2×2 k-mesh, 48-point k-mesh for the density and further k-points of its own for the field's response): 2.8 min on 16 vCPUs (AMD EPYC).", "Together these used 1.7 vCPU-hours."]}}